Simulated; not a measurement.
{"formula": "CuMoO4", "space_group": "P-1", "property": "effective masses", "method": {"name": "r²SCAN without spin–orbit coupling or phonons, as the bare bands' conductivity masses, averaged over each edge's carriers at 300 K", "program": "The DFT code and BoltzTraP2 26.3.1", "known_error": "We have no test on magnets or on bands as narrow as its holes', whose masses depend strongly on the functional, and whose real carriers often hop as small polarons."}, "notes": ["A carrier's mass is the harmonic mean over directions.", "The distance to the next band is the least at one k-point, among the states within 0.1 eV of the edge.", "The moments are held in their order, which a real crystal may have lost at 300 K. Another order, even of nearly the same energy, can halve or double a heavy mass.", "The remaining notes are on the crystal's structure and ground state.", "r²SCAN can choose the wrong magnetic order, or give one to a crystal that really has none."], "caution": "Some of these results are doubtful; see the notes after them.", "structure": {"cell": {"a": 4.742, "b": 4.86, "c": 5.876, "alpha": 88.49, "beta": 80.65, "gamma": 87}, "sites": [["Cu", "2i", 0.0114, 0.2464, 0.3472], ["Mo", "2i", 0.4635, 0.2567, 0.825], ["O", "2i", 0.2349, 0.9022, 0.3796], ["O", "2i", 0.2472, 0.4317, 0.6467], ["O", "2i", 0.2802, 0.9541, 0.9085], ["O", "2i", 0.2885, 0.4257, 0.1227]], "relaxed_in": "r²SCAN", "starting_structure": "a calculated one from the Open Quantum Materials Database"}, "values": {"electron_mass_mₑ": 2.5, "electron_masses_by_direction_mₑ": {"at 9° from [10−1]": 1.1, "at 21° from [1−11]": 3.4, "at 8° from [111]": 35}, "electron_density_of_states_mass_mₑ": 5.5, "effective_density_of_conduction_states_at_300_K_per_cm3": 3.3e+20, "distance_to_the_next_conduction_band_of_its_spin_eV": 0.03, "hole_mass_mₑ": 4.2, "hole_masses_by_direction_mₑ": {"at 24° from [101]": 2.2, "at 10° from [11−1]": 5.8, "at 25° from [011]": 12}, "hole_density_of_states_mass_mₑ": 5.5, "effective_density_of_valence_states_at_300_K_per_cm3": 3.3e+20, "distance_to_the_next_valence_band_of_its_spin_eV": 0.14}, "ground_state": {"method": "r²SCAN", "program": "dft", "energy_above_hull_meV_per_atom": 0, "magnetic_order": "antiferromagnetic"}, "notes_on_the_results": {"notes": ["The gap of these bands, 1.14 eV, is well under HSE06's, 3.22, but HSE06 can overstate the gaps of such compounds, so either may be the nearer.", "The magnetic cell is twice as large as the crystal's primitive cell. That folds the bands, so the next band can be the same one, brought from another wavevector.", "The remaining notes are on the crystal's structure and ground state.", "The crystal's relaxation began in space group P2/c with 12 atoms in the primitive cell, and didn't keep that symmetry.", "Against the structure on which the magnetic orders were first compared, the lowest one's relaxation strains the crystal by up to 9.5% and shifts atoms by up to 0.18 Å.", "Without a U, the gap in r²SCAN of a compound with moments on an open d shell can be several times too narrow."]}, "run_times": {"this_property": ["r²SCAN single point with band energies, 6 runs (24 atoms, 150 k-points, spin-polarised): from 24 s (bands at 1 k-point) to 76 s (bands at 289 k-points) on 16 vCPUs (AMD EPYC), summing to 5.0 min.", "BoltzTraP2, band interpolation and Boltzmann transport (24 atoms, 12 bands, 619 irreducible k-points): 10 s on 4 vCPUs (AMD EPYC).", "Together these used 80 vCPU-minutes."]}}